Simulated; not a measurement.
{"property": "XPS core-level shifts at a defect", "host": "monoclinic HfO₂", "formula": "HfO2", "space_group": "P2_1/c", "defect": "Sn on a site of Hf next to Zr on a site of Hf", "symbol": "Sn_Hf–Zr_Hf(-2)", "charge": -2, "series": ["Core-level shifts of Sn in monoclinic HfO₂", "Core-level shifts of Zr in monoclinic HfO₂", "Core-level shifts of the host's atoms around a guest on a site of Hf next to Zr on a site of Hf in monoclinic HfO₂"], "method": "Every value is calculated by DFT, and not measured, in the plane-wave PAW program VASP 6.6.1. The cell has 144 sites, on a lattice from r²SCAN in our DFT code, with one mean-value k-point, a cutoff of 410 eV and the PAW files Hf_sv_GW, O, Sn_d and Zr_sv. The start is the lowest state of this charge in an earlier search of many sites, shapes and spins, in r²SCAN and HSE06. Its relaxation is in the meta-GGA r²SCAN, as a closed shell. That state's bonds, charges and core levels are used to choose at most three atoms, within 5.5 Å of the defect. On that structure, r²SCAN, the screened hybrid HSE06 and the GGA PBEsol give each one's binding energy as the difference of two total energies (ΔSCF), without and with a whole core hole. Its electron leaves the cell, the valence electrons relax, and the atoms and the other core electrons are held. The hole has no spin, and there is no spin–orbit coupling. Such an energy holds a constant of the PAW file, so only its shift is given, from a reference in the same supercell. Our own code aligns each cell with the perfect one by its far atoms' core levels, and takes out the potential of a charged defect's images, as Kumagai and Oba's point charges (Phys. Rev. B 89, 195205) in the crystal's calculated static permittivity. Bader charges are from critic2, with the smooth valence density summed in the whole density's basins, so they can differ from all-electron ones. The warm-ups start from neutral atoms' density, which in a charged cell draws a harmless warning from VASP's mixer (BRMIX).", "definitions": "A positive shift is to a higher binding energy. It's that between two peaks of one sample, with one Fermi level, in the limit of few defects. A defect that moves the Fermi level also moves all the peaks together, which isn't counted. A charged defect's own potential is counted, with no screening by free carriers or by a nearby defect of the other sign. The initial-state part is from the Kohn–Sham core level in the ground state, and the screening part is the rest, which is negative where the electrons screen the hole better than at the reference. The final state is the one that an SCF with a closed shell reached, and there are no satellites, widths or intensities. Few atoms lie beside a dilute defect, so a shift doesn't show that its peak could be seen. A small v is a vacancy.", "lab_check": "This method missed its lab check, whose mark was a mean miss of 25%. On 36 shifts of a host's atom with one or two known bonds changed, r²SCAN's mean miss was 0.63 eV, or 56% of the measured shifts' mean size (59% in HSE06 and 52% in PBEsol). Of the 34 that were measured at 0.3 eV or more, it gave 33 the right sign and 1 almost no shift, but it gave the smaller shift of Si–H in silicon the wrong sign. All are lines of O, C, Si, Ge or As, so no metal's line was checked, and none was measured at a lone defect in a bulk crystal. They are of the same bond at a surface, at an interface or in a film, where its strain, screening and charge differ. Our shift was too large in 13 of the 14 where our defect was charged (mostly O–H), and too small in 15 of the 22 where it was neutral. On 6 shifts between two forms of a guest, mostly in heavily doped or implanted samples, r²SCAN's mean miss was 2.55 eV (89%), with every sign right. Most of that miss is from two shifts in SiO₂ between forms of opposite charge, which it made about 2.5 times too large.", "known_error": "In our tests in r²SCAN, a cell about twice as large moved 35 shifts at 16 charged defects by a mean 0.02 eV (1.5% of their mean size) and at most 0.08, and 12 shifts at 6 neutral ones by a mean 0.04 eV (6%) and at most 0.15, at a deep defect in silicon. A cutoff of 600 eV with harder PAW files for the light elements moved 20 shifts by a mean 0.01 eV (0.7%). Like atoms' core levels in the perfect cells differ by up to 0.04 eV, and mostly by under 0.01, so a shift of under 0.1 eV means little. Searching 61 defects again, with three times the random moves, found a lower state at 7 of their 183 stable charges (4%).", "lines": [{"line": "Sn 3d", "atom": "Sn1", "which": "the defect's own Sn", "neighbours_in_r²SCAN": "7 O at 2.14 to 2.60 Å", "Bader_charge_in_r²SCAN_e": 1.54, "against": "the line of Sn_Hf(0) in the same crystal", "shift_eV": {"r²SCAN": -2.37, "HSE06": -2.46, "PBEsol": -2.16}, "agreement_between_methods": "The three methods agree on the sign. They span 0.30 eV, or 13% of their mean size.", "parts_in_r²SCAN_eV": {"initial_state": -2.18, "screening": -0.19}, "alignment_and_images_included_in_r²SCAN_eV": -0.32, "reference_sites_in_r²SCAN": [{"neighbours": "7 O at 2.04 to 2.39 Å", "Bader_charge_e": 2.56}]}, {"line": "Zr 3d", "atom": "Zr2", "which": "the defect's own Zr", "neighbours_in_r²SCAN": "7 O at 1.98 to 2.28 Å", "Bader_charge_in_r²SCAN_e": 2.62, "against": "the line of Zr_Hf(0) in the same crystal", "note": "With the hole the far atoms feel only part of the charge that they do of a hole in the perfect crystal (74% in r²SCAN). So some charge may have fallen towards that hole, or another final state may lie close by, and this shift is less sure.", "shift_eV": {"r²SCAN": -0.94, "HSE06": -0.9, "PBEsol": -0.88}, "agreement_between_methods": "The three methods agree on the sign. They span 0.06 eV, or 7% of their mean size.", "parts_in_r²SCAN_eV": {"initial_state": -0.58, "screening": -0.36}, "alignment_and_images_included_in_r²SCAN_eV": -0.32, "reference_sites_in_r²SCAN": [{"neighbours": "7 O at 2.05 to 2.26 Å", "Bader_charge_e": 2.66}]}, {"line": "O 1s", "atom": "O3", "which": "the O whose bonds the defect changes most, or one of several such, which is on or near a site of its own, 2.0 Å from the nearest part of the defect", "neighbours_in_r²SCAN": "1 Zr at 1.98 Å, 1 Hf at 2.08 Å and 1 Sn at 2.17 Å", "Bader_charge_in_r²SCAN_e": -1.29, "against": "the line of O on the same kind of site in the perfect crystal", "shift_eV": {"r²SCAN": -0.84, "HSE06": -0.88, "PBEsol": -0.8}, "shift_from_the_mean_line_of_all_its_sites_eV": {"r²SCAN": -1.08, "HSE06": -1.14, "PBEsol": -1.03}, "agreement_between_methods": "The three methods agree on the sign. They span 0.08 eV, or 10% of their mean size.", "parts_in_r²SCAN_eV": {"initial_state": -0.6, "screening": -0.24}, "alignment_and_images_included_in_r²SCAN_eV": -0.31, "reference_sites_in_r²SCAN": [{"share": 0.5, "neighbours": "4 Hf at 2.14 to 2.25 Å", "Bader_charge_e": -1.35, "shift_from_the_mean_eV": 0.24}, {"is_this_atom's": true, "share": 0.5, "neighbours": "3 Hf at 2.04 to 2.14 Å", "Bader_charge_e": -1.29, "shift_from_the_mean_eV": -0.24}]}], "structure_in_r²SCAN": {"shape": "One Sn lies on a 7-fold site of Hf, with 7 O at 2.14 to 2.60 Å. One Zr lies on a 7-fold site of Hf, with 7 O at 1.98 to 2.28 Å. Those two atoms are 3.87 Å apart.", "largest_force_eV_per_Å": 0.03, "triplet_above_the_closed_shell_at_this_structure_and_k_point_eV": 2.12, "nearest_and_most_shifted_atoms": {"columns": "atom, x, y and z (Å from the defect's middle), Bader charge (e), and initial-state shift (eV; Hf 4f, O 1s, Sn 3d and Zr 3d) from its own site in the perfect crystal, or for one of the defect's own atoms from its reference", "rows": ["Sn1 -1.390 -1.330 0.224 +1.54 -2.18", "Zr2 1.390 1.331 -0.224 +2.62 -0.58", "O3 -0.328 0.402 -0.525 -1.29 -0.60", "O4 0.245 2.895 0.482 -1.30 -0.35", "O5 0.460 -2.350 0.541 -1.30 -0.49", "O6 0.670 1.989 -2.168 -1.30 -0.43", "O7 2.065 -0.153 1.223 -1.36 -0.33", "O8 2.992 2.449 -1.207 -1.36 -0.30", "O9 -0.711 -0.597 2.255 -1.30 -0.51", "O10 2.475 -0.257 -1.421 -1.36 -0.28", "O11 2.541 2.378 1.437 -1.36 -0.31", "O12 -2.303 -2.928 -1.393 -1.33 -0.76", "O13 -2.768 -2.990 1.507 -1.32 -0.62", "O14 -3.265 -0.027 1.363 -1.34 -0.81", "O15 -2.776 -0.095 -1.597 -1.33 -0.85", "Hf16 0.981 -1.717 2.429 +2.62 -0.46", "O17 -4.611 -3.127 -2.083 -1.29 -0.54", "O18 2.656 -2.842 1.453 -1.35 -0.54"]}, "references": {"Sn_Hf(0)": "One Sn lies on a 7-fold site of Hf, with 7 O at 2.04 to 2.39 Å.", "Zr_Hf(0)": "One Zr lies on a 7-fold site of Hf, with 7 O at 2.05 to 2.26 Å."}, "primitive_cell_Å": ["5.1136 0.0000 -0.0068", "0.0000 5.1816 0.0000", "-0.8647 0.0000 5.2237"], "supercell_matrix": [[-1, 2, -1], [1, 2, 1], [2, -1, -1]], "nearest_image_Å": 12.4}, "run_times": ["r²SCAN relaxation in VASP, with core levels and a triplet's single point, 3 runs (144 atoms): 491 to 1,025 s each on 16 vCPUs (AMD EPYC, Intel Xeon).", "r²SCAN relaxation of the perfect cell in VASP, with core levels and Bader charges (144 atoms): 341 s on 16 vCPUs (AMD EPYC).", "r²SCAN single point in VASP, and its Bader charges in critic2, 4 runs (144 atoms): 203 to 285 s each on 16 vCPUs (AMD EPYC, Intel Xeon).", "r²SCAN single points without a core hole and with each, in VASP, from a semilocal warm-up, 4 runs (144 atoms): 433 to 1,511 s each on 16 vCPUs (AMD EPYC, Intel Xeon).", "HSE06 single point without a core hole, in VASP, from a semilocal warm-up, 4 runs (144 atoms): 1,096 to 2,156 s each on 16 vCPUs (AMD EPYC, Intel Xeon).", "HSE06 single point with a core hole, in VASP, from a semilocal warm-up, 7 runs (144 atoms): 1,122 to 2,045 s each on 16 vCPUs (AMD EPYC, Intel Xeon).", "PBEsol single points without a core hole and with each, in VASP, from a semilocal warm-up, 4 runs (144 atoms): 199 to 611 s each on 16 vCPUs (AMD EPYC).", "PBEsol single point without a core hole, in VASP, from a semilocal warm-up (144 atoms): 222 s on 16 vCPUs (AMD EPYC)."]}